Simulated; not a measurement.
{"reaction": "[TiO(OH)₄]²⁻ + C₆H₅NO₂ ⇌ [TiO(C₆H₄NO₂)(OH)₃]²⁻ + H₂O", "what": "Exchange of hydroxide, oxide or water for C₆H₅NO₂, to give Ti(IV) with 1 × picolinate, at a net charge of −2", "ligand": {"name": "picolinate", "as_a_neutral_molecule": "C₆H₅NO₂", "SMILES_without_its_movable_protons,_and_with_its_donors_numbered": "[n:1]1ccccc1C([O-:2])=[O:3]"}, "about": "An equilibrium in water at 25 °C and infinite dilution, of the sort that decides what wet etches, cleans and polishes dissolve and keep in solution. A complex here has one central atom, and is given in its lowest form found, with whatever number of bound waters that has. Ions and ligands are crossed to fill series, so many of these species would really precipitate, polymerise or react further, or form too slowly to be seen, and none of that is considered.", "series": ["Exchange of hydroxide, oxide or water for C₆H₅NO₂, to give M(IV) with 1 × picolinate, at a net charge of −2", "Exchange of hydroxide, oxide or water for L, with a charge of 0, to give Ti(IV) with 1 × L, at a net charge of −2", "Exchange of hydroxide, oxide or water for C₆H₅NO₂, to give Ti(IV) with n × picolinate, at a net charge of −2", "Exchange of hydroxide, oxide or water for C₆H₅NO₂, to give Ti(IV) with 1 × picolinate, at a net charge of q"], "method": {"solvent": "There are two models of the water, both inside a continuum. The fuller one gives each solute 12 explicit outer waters, beyond any that are bound to its centre. The other has no outer waters. The continuum has no hydrogen bonds, and hydrates small or highly charged ions too weakly, so without outer waters a reaction that neutralises charge is often too favourable by many powers of ten.", "structures": "The learned potential OrbMol-v2, with a cheap continuum and corrections from DFT, searched the number of bound waters, the donors, the protons' places, the shape and the conformation. The lowest forms were then relaxed in B3LYP-D4 by PySCF, in C-PCM water with SMD's radii, with def2-SVP on H to F, def2-TZVP on heavier atoms (less the main groups' f functions), and diffuse functions on N, chalcogens and halogens. They were ranked by their free energy in ωB97M-V, the main method, less 8 kJ/mol for each bound water, which is our estimate of its gain from outer waters. The lowest was given outer waters, as were any close second and any likely form with one or two more bound waters, which may last only among outer ones. The lowest of those was then taken, by that method and the potential's vibrations, or by DFT's own where those were in doubt. It's used in every method. The model with no outer waters uses the form from which that cluster was begun, which needn't be its own lowest. Except under its clusters, a species is described below as it is with no outer waters.", "outer_waters": "The learned potential searched about 250 arrangements of the outer waters on that form, and B3LYP-D4 relaxed the whole of the likeliest cluster in which the solute keeps its protons and ligands. Its vibrations are from one-sided differences of DFT's forces, less the potential's estimate of their anharmonic error. A solute X has the chemical potential of X(H₂O)₁₂, less that of (H₂O)₁₂ at a twelfth of the liquid's concentration. One minimum so stands for the liquid's many arrangements. Bound waters may come off as it relaxes, which leaves more than 12 outer ones, and those further ones are subtracted at water's own chemical potential. The solute's conformation isn't searched again among the waters, so it may keep an inner hydrogen bond that they would really open. A free ligand, or an ion with only water's ligands, usually has the mean of two or three independent searches. Any CCSD(T) value with outer waters is ωB97M-V's, plus what CCSD(T) changes in the reaction without them, in which each proton is for this counted as H₃O⁺ less H₂O. There is none if a species has another form among the waters.", "free_energies": "All methods share the terms for nuclear motion: a rigid rotor with B3LYP-D4's unscaled harmonic vibrations, from differences of its forces, with Grimme's free-rotor entropy for modes under about 100 cm⁻¹. Small imaginary wavenumbers, which waters' nearly free turns often give, count as real. The terms include the spin's multiplicity and the symmetry number, which for a complex and its clusters is that of its donors on the nearest ideal polyhedron, halved if it's chiral and its ligand isn't. A linear complex has the whole molecule's, if that is larger. Other forms, conformers and orbital degeneracy aren't counted. Solutes are at 1 mol/L, and water is the pure liquid.", "stand_ins": "So it searched again, with a closed-shell element standing in for the centre, for the forms and outer waters of [TiO(OH)₄]²⁻, and for the forms and outer waters of [TiO(C₆H₄NO₂)(OH)₃]²⁻. DFT relaxed both results with the real element, and the second was taken if it was clearly lower or a new form.", "energies": "Final energies are single points by PySCF, in the def2-TZVPD basis with density fitting, in SMD's continuum of water at 25 °C, with SMD18's radii for Br and I and at least 2 Å for each metal. Elements past Kr have def2's scalar-relativistic core potentials, and there is no other relativity, no spin–orbit coupling and no counterpoise correction. The second continuum is C-PCM, with 1.2 times the van der Waals radii (1.32 Å for H, and at least 2.4 Å for metals) and no surface tensions. The values in a vacuum are on the same structures. There most ions with two or more negative charges don't bind their last electrons, which only the basis holds in. CCSD(T) is a composite estimate of its basis limit in a vacuum, with ωB97M-V's solvation energy added: Hartree–Fock in quadruple zeta, MP2's correlation extrapolated from triple and quadruple zeta (both by PySCF), and Psi4's DLPNO-CCSD(T) less its local MP2 in triple zeta, with its normal cut-offs, but for a tight one on pairs and looser ones on triples. The bases are jun-cc-pV(n+d)Z for H, B to F and Al to Cl, cc-pwCVnZ for the d block, and aug-cc-pwCVnZ less its highest diffuse shell for the heavier p block, with core potentials from Cu on. The d block's outer cores and the heavier p block's d shells are correlated, and other cores are frozen. On 14 small reactions of ours, the local approximation was 0.014 eV (0.6% of their mean size) from canonical CCSD(T) on average, and at most 0.04 eV (3%), and bound every complex a little too weakly. The local approximation can err more for a metal's oxo ions than for other species. On seven such reactions it was within 0.04 eV of canonical CCSD(T) for four, and off by 1.0, 2.2 and 2.3 powers of ten for the rest, the last being for HMnO₄'s pKa with no outer waters, which it puts at −2.0 against the canonical −4.3 (about 50% off).", "water": "With outer waters, a water molecule's chemical potential is the step from (H₂O)₁₂ to (H₂O)₁₃, by the means of about 16 searches of each. Without them, it's that of one molecule in the continuum, at 55.34 mol/L.", "properties": "Charges, spins and Wiberg's bond orders are of ωB97M-V's orbitals in SMD, in intrinsic atomic orbitals that are built on the free atoms' Hartree–Fock orbitals. The frontier levels are that calculation's too, where the lowest empty one is often a diffuse state, and the dipole is about the centre of mass.", "tests": "Of 464 species that were searched again with twice the starts, 13 came out over 14 kJ/mol lower with outer waters, which is 2.5 powers of ten in a constant, and 13 as much higher. The largest fall was 25 kJ/mol. Of 925 searches of outer waters on ions that had several, 1 ended over 25 kJ/mol above their middle one, or the lower of two. Such a stray is left out, but wouldn't be noticed in a complex with a ligand, which nearly always has only one. In 189 reactions with no outer waters, ωB97M-V/def2-QZVPPD was 2.9 kJ/mol from the main method on average (4.2% of their free energies' mean size). In 189 reactions with no outer waters, ωB97M-V by Psi4 was 0.9 kJ/mol from the main method on average (1.3% of their free energies' mean size).", "runs": "The runs below include those on rival forms, whose warnings needn't apply to the forms that are used."}, "results": [{"model": "with 12 outer waters", "equation": "[TiO(OH)₄]²⁻ + C₆H₅NO₂ ⇌ [TiO(C₆H₄NO₂)(OH)₃]²⁻ + H₂O", "known_error": "We found too few measured constants of this sort to check it. As a rough guide, this is the check of our binding constants. Against 553 binding constants that were measured, or follow from measured constants, ωB97M-V's values with 12 outer waters were 2.5 powers of ten off on average (50% of their mean size), with a mean error of +1.8.", "scatter": "Independent searches of one solute's outer waters scatter by about 6 kJ/mol, which here is a standard deviation of about 1.4 in the value.", "log₁₀ K of exchange": {"ωB97M-V": 6.4, "PBE0-D3(BJ)": 6.0, "r²SCAN-D4": 5.0, "CCSD(T)": 7.3}, "agreement": "The 4 methods agree in sign, and span 2.3, or 36% of ωB97M-V's value. They share the structures and the model of the water, whose errors aren't in that spread."}, {"model": "with no outer waters", "equation": "[TiO(OH)₄]²⁻ + C₆H₅NO₂ ⇌ [TiO(C₆H₄NO₂)(OH)₃]²⁻ + H₂O", "known_error": "We found too few measured constants of this sort to check it. As a rough guide, this is the check of our binding constants. Against 553 binding constants that were measured, or follow from measured constants, ωB97M-V's values with no outer waters were 9.3 powers of ten off on average (185% of their mean size), with a mean error of +9.3.", "log₁₀ K of exchange": {"ωB97M-V": 8.9, "PBE0-D3(BJ)": 8.0, "r²SCAN-D4": 8.1, "LC-ωPBE-D3(BJ)": 8.7, "CCSD(T)": 9.8}, "agreement": "The 5 methods agree in sign, and span 1.8, or 20% of ωB97M-V's value. They share the structures and the model of the water, whose errors aren't in that spread.", "in_another_continuum": {"ωB97M-V in C-PCM": 11.7}}], "free_energy's_parts_kJ_per_mol": {"ωB97M-V energy in a vacuum": -225.4, "ωB97M-V SMD solvation": 157.4, "B3LYP-D4 nuclear motion, with spin and symmetry": 17.1, "total with no outer waters": -51.0, "ωB97M-V change to the model with outer waters": 14.2, "total with 12 outer waters": -36.8}, "species": [{"species": "[TiO(OH)₄]²⁻", "spin": "singlet", "coordination_number": 5, "shape": "distorted square pyramidal", "bonds_to_the_centre": [{"donor": "O", "B3LYP-D4_lengths_Å": [1.699], "ωB97M-V_bond_orders": [1.61]}, {"donor": "OH", "B3LYP-D4_lengths_Å": [1.986, 1.986, 1.986, 1.987], "ωB97M-V_bond_orders": [0.59, 0.59, 0.59, 0.59]}], "ωB97M-V_charges_e": {"Ti": 1.4, "OH, on average": -0.62, "O": -0.92}, "most_positive_proton": {"on": "O", "ωB97M-V_charge_e": 0.368, "B3LYP-D4_bond_length_Å": 0.968}, "ωB97M-V_levels_eV": {"highest filled": -9.568, "lowest empty": 0.931}, "ωB97M-V_dipole_D": 0.62, "ωB97M-V_SMD_solvation_energy_kJ_per_mol": -952.8, "CCSD_T1_diagnostic": 0.0246, "B3LYP-D4_zero_point_energy_kJ_per_mol": 137.0, "symmetry_number": 4, "searched": {"relaxations by the learned potential": 528, "constitutions ranked by DFT": 25, "forms that DFT began to relax": 16}, "other_forms": [{"form": "[Ti(OH)₆]²⁻", "spin": "singlet", "shape": "octahedral", "donors": {"OH": 6}, "free_energy_above_it_with_no_outer_waters_kJ_per_mol": {"ωB97M-V": 21.9, "PBE0-D3(BJ)": 25.0, "r²SCAN-D4": 15.3, "LC-ωPBE-D3(BJ)": 30.5}}, {"form": "[TiO₂(OH)₂]²⁻", "spin": "singlet", "shape": "tetrahedral", "donors": {"OH": 2, "O": 2}, "free_energy_above_it_with_no_outer_waters_kJ_per_mol": {"ωB97M-V": 20.9, "PBE0-D3(BJ)": 13.7, "r²SCAN-D4": 19.2, "LC-ωPBE-D3(BJ)": 15.7}}], "forms_compared_with_outer_waters": {"about": "Each is from its own search, and as DFT left it. Their free energies are by ωB97M-V and the learned potential's vibrations, and are unsure by about 10 kJ/mol. ", "forms": [{"form": "[TiO(OH)₄]²⁻", "spin": "singlet", "shape": "square pyramidal", "donors": {"OH": 4, "O": 1}, "free_energy_kJ_per_mol": 0}, {"form": "[Ti(OH)₆]²⁻", "spin": "singlet", "shape": "octahedral", "donors": {"OH": 6}, "free_energy_kJ_per_mol": 19}]}, "its_clusters_with_outer_waters": [{"hydrogen_bonds_given_to_the_outer_waters": 1, "hydrogen_bonds_taken_from_them": 8, "ωB97M-V_charge_on_them_e": -0.67, "B3LYP-D4_bonds_to_the_centre_Å": {"O": [1.688], "OH": [1.976, 1.983, 1.992, 2.008]}, "ωB97M-V_chemical_potential_less_that_with_no_outer_waters_kJ_per_mol": -42.1}, {"hydrogen_bonds_given_to_the_outer_waters": 4, "hydrogen_bonds_taken_from_them": 10, "ωB97M-V_charge_on_them_e": -0.76, "B3LYP-D4_bonds_to_the_centre_Å": {"O": [1.701], "OH": [1.979, 1.98, 1.982, 1.982]}, "ωB97M-V_chemical_potential_less_that_with_no_outer_waters_kJ_per_mol": -54.4}]}, {"species": "C₆H₅NO₂", "spin": "singlet", "the_ligands'_movable_protons_are_on": {"ring N": 1}, "most_positive_proton": {"on": "N", "ωB97M-V_charge_e": 0.381, "B3LYP-D4_bond_length_Å": 1.028}, "ωB97M-V_most_negative_donor's_charge_e": -0.73, "ωB97M-V_levels_eV": {"highest filled": -10.221, "lowest empty": -0.222}, "ωB97M-V_dipole_D": 16.2, "ωB97M-V_SMD_solvation_energy_kJ_per_mol": -129.1, "CCSD_T1_diagnostic": 0.0158, "B3LYP-D4_zero_point_energy_kJ_per_mol": 273.9, "symmetry_number": 1, "searched": {"relaxations by the learned potential": 352, "constitutions ranked by DFT": 4, "forms that DFT began to relax": 4}, "its_clusters_with_outer_waters": [{"hydrogen_bonds_given_to_the_outer_waters": 1, "hydrogen_bonds_taken_from_them": 3, "ωB97M-V_charge_on_them_e": -0.12, "ωB97M-V_chemical_potential_less_that_with_no_outer_waters_kJ_per_mol": 2.3}, {"hydrogen_bonds_given_to_the_outer_waters": 1, "hydrogen_bonds_taken_from_them": 4, "ωB97M-V_charge_on_them_e": -0.17, "ωB97M-V_chemical_potential_less_that_with_no_outer_waters_kJ_per_mol": 5.0}, {"hydrogen_bonds_given_to_the_outer_waters": 1, "hydrogen_bonds_taken_from_them": 3, "ωB97M-V_charge_on_them_e": -0.11, "ωB97M-V_chemical_potential_less_that_with_no_outer_waters_kJ_per_mol": -0.5}]}, {"species": "[TiO(C₆H₄NO₂)(OH)₃]²⁻", "spin": "singlet", "coordination_number": 6, "shape": "distorted octahedral", "opposite_each_other": ["O and carboxyl O of C₆H₄NO₂", "OH and OH", "OH and ring N of C₆H₄NO₂"], "bonds_to_the_centre": [{"donor": "ring N of C₆H₄NO₂", "B3LYP-D4_lengths_Å": [2.364], "ωB97M-V_bond_orders": [0.24]}, {"donor": "carboxyl O of C₆H₄NO₂", "B3LYP-D4_lengths_Å": [2.477], "ωB97M-V_bond_orders": [0.15]}, {"donor": "O", "B3LYP-D4_lengths_Å": [1.686], "ωB97M-V_bond_orders": [1.72]}, {"donor": "OH", "B3LYP-D4_lengths_Å": [1.96, 1.971, 1.975], "ωB97M-V_bond_orders": [0.65, 0.64, 0.64]}], "ωB97M-V_charges_e": {"Ti": 1.34, "C₆H₄NO₂": -0.73, "O": -0.84, "OH, on average": -0.59}, "most_positive_proton": {"on": "O", "ωB97M-V_charge_e": 0.375, "B3LYP-D4_bond_length_Å": 0.967}, "ωB97M-V_levels_eV": {"highest filled": -9.644, "lowest empty": 0.566}, "ωB97M-V_dipole_D": 17.97, "ωB97M-V_SMD_solvation_energy_kJ_per_mol": -893.7, "CCSD_T1_diagnostic": 0.0216, "B3LYP-D4_zero_point_energy_kJ_per_mol": 350.0, "symmetry_number": 1, "searched": {"relaxations by the learned potential": 440, "constitutions ranked by DFT": 39, "forms that DFT began to relax": 18}, "B3LYP-D4_harmonic_wavenumbers_cm⁻¹": "42 51 94 112 114 138 174 179 191 201 224 235 248 270 275 295 349 411 432 452 464 465 509 530 628 636 643 648 709 713 776 849 853 880 931 1005 1035 1044 1065 1104 1148 1196 1292 1334 1413 1462 1500 1606 1633 1654 3199 3205 3219 3231 3811 3816 3821", "B3LYP-D4_atoms_Å": "Ti 0.000 0.000 0.000; N 1.223 -1.446 1.415; C 2.452 -1.859 1.084; C 3.196 -2.723 1.891; C 2.632 -3.170 3.086; C 1.350 -2.736 3.428; C 0.672 -1.871 2.566; C -0.728 -1.364 2.895; O -1.251 -0.573 2.059; O -1.260 -1.757 3.960; H 2.853 -1.485 0.140; H 4.194 -3.033 1.579; H 3.182 -3.846 3.744; H 0.870 -3.059 4.352; O 1.213 0.129 -1.163; O 0.621 1.418 1.227; O -1.510 1.077 -0.635; O -0.929 -1.648 -0.552; H 0.104 1.456 2.045; H -1.379 2.034 -0.567; H -0.577 -2.036 -1.366", "its_clusters_with_outer_waters": [{"hydrogen_bonds_given_to_the_outer_waters": 1, "hydrogen_bonds_taken_from_them": 9, "ωB97M-V_charge_on_them_e": -0.69, "B3LYP-D4_bonds_to_the_centre_Å": {"ring N of C₆H₄NO₂": [2.349], "carboxyl O of C₆H₄NO₂": [2.514], "O": [1.69], "OH": [1.922, 1.977, 1.99]}, "ωB97M-V_chemical_potential_less_that_with_no_outer_waters_kJ_per_mol": -40.9}], "the_first_cluster's_B3LYP-D4_atoms_Å": "Ti 0.000 0.000 0.000; N 1.482 -1.365 1.207; C 2.630 -1.779 0.657; C 3.519 -2.622 1.326; C 3.191 -3.056 2.610; C 1.987 -2.634 3.177; C 1.157 -1.782 2.445; C -0.153 -1.275 3.021; O -0.727 -0.345 2.382; O -0.580 -1.799 4.078; H 2.841 -1.421 -0.352; H 4.446 -2.928 0.840; H 3.861 -3.717 3.165; H 1.685 -2.950 4.175; O 0.945 -0.027 -1.401; O 0.904 1.480 0.975; O -1.513 1.170 -0.499; O -1.092 -1.577 -0.118; H 0.610 1.569 1.894; H -1.238 2.050 -0.798; H -1.216 -1.943 -1.018; O 0.834 -1.502 -3.616; H 0.916 -0.922 -2.808; H 0.838 -0.891 -4.367; O -3.323 -2.466 1.091; H -3.318 -2.241 2.049; H -2.463 -2.125 0.722; O -3.823 1.579 0.770; H -2.946 1.461 0.298; H -4.131 2.467 0.534; O 2.590 2.036 -2.102; H 2.096 2.762 -1.664; H 2.019 1.249 -1.917; O 0.977 3.732 -0.480; H 1.494 4.389 0.010; H 0.924 2.941 0.125; O -1.706 -2.357 -2.824; H -0.845 -2.066 -3.200; H -2.245 -1.533 -2.751; O -2.954 0.935 3.324; H -2.107 0.512 3.036; H -3.351 1.238 2.476; O -3.158 -0.041 -2.351; H -2.525 0.423 -1.746; H -3.859 -0.354 -1.736; O -4.965 -0.735 -0.288; H -4.432 -1.397 0.220; H -4.707 0.123 0.115; O -3.357 -1.794 3.843; H -2.390 -1.865 4.023; H -3.466 -0.825 3.714; O 3.563 1.582 0.581; H 2.603 1.486 0.832; H 3.501 1.705 -0.388; O 4.208 4.050 1.589; H 3.535 4.652 1.239; H 3.968 3.165 1.212"}], "run_times": ["a search by a learned potential (OrbMol-v2, with a cheap continuum), with single points by B3LYP-D4 in C-PCM water in PySCF, 3 runs (3 to 14 atoms): 18 to 163 s each on 8 vCPUs (AMD EPYC).", "relaxation of the likeliest forms by B3LYP-D4 in C-PCM water, in PySCF, 5 runs (13 to 24 atoms): 86 to 812 s each on 8 vCPUs (AMD EPYC).", "a search by a learned potential (OrbMol-v2, with a cheap continuum), with single points and forces by B3LYP-D4 in C-PCM water in PySCF, 2 runs (14 to 16 atoms): 185 to 226 s each on 8 vCPUs (AMD EPYC).", "a search by a learned potential (OrbMol-v2, with a cheap continuum and a closed-shell stand-in for the centre), with single points by B3LYP-D4 in C-PCM water in PySCF (13 atoms): 100 s on 8 vCPUs (Intel Xeon).", "a search by a learned potential (OrbMol-v2, with a cheap continuum and a closed-shell stand-in for the centre), with single points and forces by B3LYP-D4 in C-PCM water in PySCF (16 atoms): 218 s on 8 vCPUs (AMD EPYC).", "relaxation of the likeliest forms by B3LYP-D4 in C-PCM water, in PySCF, 3 runs (3 to 14 atoms): 17 to 112 s each on 4 vCPUs (AMD EPYC).", "vibrations by B3LYP-D4 in C-PCM water, in PySCF, 4 runs (3 to 14 atoms): 5 to 304 s each on 4 vCPUs (AMD EPYC, Intel Xeon).", "def2-TZVPD single points in PySCF, in four functionals in SMD water, and in ωB97M-V also in C-PCM and a vacuum, 10 runs (3 to 21 atoms): 11 to 1,889 s each on 4 vCPUs (AMD EPYC, Intel Xeon).", "vibrations by B3LYP-D4 in C-PCM water, in PySCF, 2 runs (13 to 21 atoms): 153 to 641 s each on 16 vCPUs (AMD EPYC).", "a search for forms with more bound waters by a learned potential (OrbMol-v2, with a cheap continuum), with single points by B3LYP-D4 in C-PCM water in PySCF, 2 runs (16 to 24 atoms): 36 to 96 s each on 8 vCPUs (AMD EPYC).", "a search of outer waters by a learned potential (OrbMol-v2, with a cheap continuum), 8 runs (46 to 57 atoms): 617 to 1,127 s each on 32 vCPUs (AMD EPYC, Intel Xeon).", "relaxation with outer waters by B3LYP-D4 in C-PCM water, in PySCF, 13 runs (46 to 57 atoms): 579 to 1,933 s each on 16 vCPUs (AMD EPYC, Intel Xeon).", "a search of outer waters by a learned potential (OrbMol-v2, with a cheap continuum), with a closed-shell stand-in for the centre, 5 runs (46 to 57 atoms): 797 to 1,263 s each on 32 vCPUs (AMD EPYC, Intel Xeon).", "def2-TZVPD single points in PySCF, in three functionals in SMD water, 7 runs (46 to 50 atoms): 683 to 1,039 s each on 16 vCPUs (AMD EPYC, Intel Xeon).", "vibrations with outer waters by B3LYP-D4 in C-PCM water, in PySCF, 13 runs (46 to 57 atoms): 971 to 2,320 s each on 32 vCPUs (AMD EPYC, Intel Xeon).", "a search by a learned potential (OrbMol-v2, with a cheap continuum), with single points and forces by B3LYP-D4 in C-PCM water in PySCF (27 atoms): 717 s on 16 vCPUs (AMD EPYC).", "a search by a learned potential (OrbMol-v2, with a cheap continuum and a closed-shell stand-in for the centre), with single points and forces by B3LYP-D4 in C-PCM water in PySCF (27 atoms): 938 s on 16 vCPUs (AMD EPYC).", "relaxation of the likeliest forms by B3LYP-D4 in C-PCM water, in PySCF (27 atoms): 868 s on 16 vCPUs (AMD EPYC).", "def2-TZVPD single points in PySCF, in three functionals in SMD water (57 atoms): 1,375 s on 32 vCPUs (Intel Xeon)."]}